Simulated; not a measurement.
{"material": "amorphous DyInO₃ on Si", "family": "amorphous insulators on silicon, germanium and other cubic channels", "design": {"channel": "Si", "host": "In", "guest": "Dy", "share": 0.5, "nitrogen": 0}, "what": "one periodic stack of amorphous DyInO₃ and Si(001), with two interfaces", "formula": "Dy23In23O85Si88", "method": "A stack is periodic, with two abrupt interfaces on Si(001), and has no native oxide, interlayer, hydrogen or fixed charge. The insulator has just enough extra anions to take the electrons of the faces' cut bonds. The insulator was melted and quenched between the faces by the learned potential PET-MAD, with every mass set to 25 u, under restraints that keep the channel whole, its back bonds free of anions, the anions apart and the film unpolarised. Then r²SCAN relaxed it for up to about eight steps at one k-point, with the channel's inner planes held, and lined up the two sides by the potentials at their atoms. The insulator's edges are medians over 6 cells of the glass alone, which PET-MAD quenched and r²SCAN relaxed. They are from PBE0 with 1/ε∞ of exact exchange, in one snapshot of PET-MAD's zero-point and 300 K vibrations. The channel's edges are HSE06's at r²SCAN's lattice, with the valence edge raised as spin–orbit coupling raises r²SCAN's. The code is our DFT code, but for the channel's lattice and spin–orbit shift and the glass's ε∞, which are VASP's.", "check_against_measurements": {"summary": "This method failed its check, against internal photoemission from one group on 12 channels and photoemission from seven groups on silicon. Between channels, a change in the insulator's conduction edge over the channel's valence edge was 0.68 eV off (root mean square), where 0.5 was allowed and predicting no change gives 0.70. A change of insulator was 0.69 eV off for electrons, against 0.64, and 0.87 for holes, against 0.92. Without silica, both were about twice as far off as predicting no change. Against internal photoemission, the conduction edges of insulators other than silica lay 0.5 eV too low on silicon, on average, and 0.5 eV too high on germanium. Barriers for holes were 0.7 eV too high on average, and Al₂O₃'s and HfO₂'s on silicon 0.9 to 2.3 eV too high. Nine of the alloy channels weren't compared, SiGe among them. The channel's gap, which the barrier for electrons subtracts, is unchecked, as are the density, the permittivity and the bonds.", "properties": {}}, "known_limit": "Where our DFT code holds a lanthanide's 4f shell in the core, it uses pslibrary's PAW files with an added f projector. That projector was set by agreement with VASP, so a repeat in VASP isn't wholly independent.", "caveats": ["The potential feels no long-range field, and it sets where the ions near the interface end up, and so the interface's dipole. Melting eight pairs again in r²SCAN moved their mean barriers by up to 0.7 eV, and the standard errors leave that out.", "A stack has a gap if r²SCAN gives it over 0.3 eV at its one k-point. The others are averaged in, and the mean is unsound if they are the majority.", "The learned potential treated Dy as Y. DFT has Dy with its 4f shell in the core, so the edges leave out any 4f levels.", "By our own rule, a cell is partly crystallised if its cations' strongest Bragg peak is over half a perfect crystal's. Glassy ones have 0.15 to 0.4 of it, and some lie between.", "The hybrid's gaps of these glasses can miss those of real films by about 2 eV either way. Silica's is 9.9 eV against a measured 8.9 (Afanas'ev and Stesmans, 2000)."], "against_photoemission": "This very pair wasn't compared. This design may miss by another amount.", "this_stack": {"electron_barrier_ev": -0.244, "hole_barrier_ev": 2.962, "r2scan_gap_at_one_k_point_ev": 0.342}, "mean_of_all_stacks": {"electron_barrier_ev": -0.153, "hole_barrier_ev": 2.871, "percent_with_a_gap": 60.0}, "partly_crystallised": false, "strongest_bragg_peak_of_the_cations": 0.208, "mean_atom_of_the_channel_faces": {"bonds_to_insulator_anions": 2.188, "bonds_to_insulator_cations": 0.0, "bonds_along_the_face": 0.0, "share_with_under_four_bonds": 0.0}, "largest_force_left_ev_angstrom": 0.451, "quench_ps": 14.1, "structure_from_learned_potential": {"lattice_angstrom": [[10.88, 0.0, 0.0], [0.0, 10.88, 0.0], [0.0, 0.0, 31.538]], "sites_fractional": [["Si", 0.0316, 0.0288, 0.4342], ["Si", 0.2386, 0.239, 0.4241], ["Si", 0.0392, 0.5057, 0.4567], ["Si", 0.2212, 0.7381, 0.4381], ["Si", 0.498, 0.0355, 0.4227], ["Si", 0.7271, 0.2343, 0.4288], ["Si", 0.5094, 0.5339, 0.4518], ["Si", 0.7403, 0.7337, 0.4353], ["Si", 0.1111, 0.3894, 0.3924], ["Si", 0.3663, 0.1334, 0.3775], ["Si", 0.1204, 0.8738, 0.3901], ["Si", 0.37, 0.6228, 0.3943], ["Si", 0.6156, 0.389, 0.392], ["Si", 0.8799, 0.1275, 0.39], ["Si", 0.6215, 0.8737, 0.3913], ["Si", 0.8702, 0.6263, 0.3879], ["Si", 0.9991, 0.256, 0.3463], ["Si", 0.2436, 0.9921, 0.3433], ["Si", 0.9971, 0.7501, 0.346], ["Si", 0.2486, 0.5007, 0.3477], ["Si", 0.5066, 0.2605, 0.3437], ["Si", 0.7516, 0.9985, 0.3472], ["Si", 0.4957, 0.7467, 0.3476], ["Si", 0.7481, 0.4983, 0.3463], ["Si", 0.125, 0.125, 0.3018], ["Si", 0.375, 0.375, 0.3018], ["Si", 0.125, 0.625, 0.3018], ["Si", 0.375, 0.875, 0.3018], ["Si", 0.625, 0.125, 0.3018], ["Si", 0.875, 0.375, 0.3018], ["Si", 0.625, 0.625, 0.3018], ["Si", 0.875, 0.875, 0.3018], ["Si", 0.0, 0.0, 0.2587], ["Si", 0.25, 0.25, 0.2587], ["Si", 0.0, 0.5, 0.2587], ["Si", 0.25, 0.75, 0.2587], ["Si", 0.5, 0.0, 0.2587], ["Si", 0.75, 0.25, 0.2587], ["Si", 0.5, 0.5, 0.2587], ["Si", 0.75, 0.75, 0.2587], ["Si", 0.125, 0.375, 0.2156], ["Si", 0.375, 0.125, 0.2156], ["Si", 0.125, 0.875, 0.2156], ["Si", 0.375, 0.625, 0.2156], ["Si", 0.625, 0.375, 0.2156], ["Si", 0.875, 0.125, 0.2156], ["Si", 0.625, 0.875, 0.2156], ["Si", 0.875, 0.625, 0.2156], ["Si", 0.0, 0.25, 0.1725], ["Si", 0.25, 0.0, 0.1725], ["Si", 0.0, 0.75, 0.1725], ["Si", 0.25, 0.5, 0.1725], ["Si", 0.5, 0.25, 0.1725], ["Si", 0.75, 0.0, 0.1725], ["Si", 0.5, 0.75, 0.1725], ["Si", 0.75, 0.5, 0.1725], ["Si", 0.125, 0.125, 0.1294], ["Si", 0.375, 0.375, 0.1294], ["Si", 0.125, 0.625, 0.1294], ["Si", 0.375, 0.875, 0.1294], ["Si", 0.625, 0.125, 0.1294], ["Si", 0.875, 0.375, 0.1294], ["Si", 0.625, 0.625, 0.1294], ["Si", 0.875, 0.875, 0.1294], ["Si", 0.0001, 0.9995, 0.0848], ["Si", 0.2499, 0.2474, 0.0853], ["Si", 0.9993, 0.4996, 0.0854], ["Si", 0.252, 0.7484, 0.0832], ["Si", 0.4993, 0.9995, 0.0841], ["Si", 0.751, 0.2489, 0.0842], ["Si", 0.4964, 0.5037, 0.0858], ["Si", 0.7509, 0.7497, 0.088], ["Si", 0.1202, 0.3675, 0.0413], ["Si", 0.3752, 0.1264, 0.0397], ["Si", 0.1269, 0.8763, 0.0402], ["Si", 0.3759, 0.6239, 0.0374], ["Si", 0.6233, 0.3796, 0.0437], ["Si", 0.8752, 0.1211, 0.0394], ["Si", 0.6266, 0.8671, 0.043], ["Si", 0.8846, 0.64, 0.0458], ["Si", 0.0205, 0.2195, 0.9936], ["Si", 0.2342, 0.0168, 0.9944], ["Si", 0.9994, 0.8008, 0.9848], ["Si", 0.2599, 0.475, 0.9981], ["Si", 0.4792, 0.2807, 0.9983], ["Si", 0.7611, 0.9772, 0.9988], ["Si", 0.5338, 0.7236, 0.9948], ["Si", 0.7432, 0.5258, 0.0073], ["O", 0.4435, 0.1339, 0.8863], ["O", 0.5821, 0.7156, 0.5449], ["O", 0.134, 0.1001, 0.6631], ["O", 0.0712, 0.5526, 0.5976], ["O", 0.8921, 0.1267, 0.5555], ["O", 0.7687, 0.9383, 0.5913], ["Dy", 0.9824, 0.2265, 0.6978], ["O", 0.5734, 0.4864, 0.5773], ["O", 0.7553, 0.581, 0.7455], ["O", 0.5014, 0.7889, 0.9498], ["Dy", 0.7247, 0.5129, 0.9055], ["O", 0.9967, 0.0552, 0.7447], ["O", 0.8972, 0.4278, 0.6864], ["O", 0.6272, 0.6386, 0.4523], ["O", 0.9212, 0.5338, 0.8876], ["O", 0.8636, 0.8761, 0.9804], ["O", 0.8957, 0.5076, 0.4709], ["In", 0.2023, 0.8366, 0.9009], ["O", 0.8115, 0.4607, 0.9665], ["Dy", 0.5471, 0.6117, 0.7535], ["O", 0.3393, 0.5584, 0.765], ["O", 0.3955, 0.3313, 0.8357], ["O", 0.7636, 0.2458, 0.479], ["O", 0.4358, 0.7854, 0.7371], ["In", 0.0006, 0.487, 0.945], ["O", 0.3318, 0.3367, 0.6492], ["O", 0.6785, 0.1187, 0.7991], ["Dy", 0.2877, 0.4056, 0.7239], ["O", 0.1575, 0.1551, 0.8103], ["In", 0.5217, 0.7124, 0.8855], ["O", 0.3828, 0.1874, 0.5406], ["Dy", 0.5638, 0.9515, 0.5851], ["O", 0.0964, 0.3548, 0.7424], ["O", 0.6882, 0.03, 0.9585], ["In", 0.5128, 0.1815, 0.763], ["In", 0.2891, 0.8614, 0.6119], ["O", 0.8362, 0.9017, 0.7954], ["O", 0.7035, 0.8512, 0.7173], ["O", 0.0349, 0.786, 0.8581], ["O", 0.3035, 0.9628, 0.9522], ["Dy", 0.8005, 0.8402, 0.6516], ["O", 0.0643, 0.8746, 0.9436], ["In", 0.6949, 0.9654, 0.8375], ["O", 0.5331, 0.2317, 0.9538], ["O", 0.124, 0.1972, 0.5378], ["O", 0.5004, 0.6708, 0.8182], ["In", 0.2503, 0.7105, 0.7251], ["O", 0.9619, 0.2646, 0.6257], ["Dy", 0.8283, 0.9461, 0.5239], ["Dy", 0.5579, 0.167, 0.507], ["Dy", 0.4875, 0.8251, 0.4939], ["O", 0.226, 0.835, 0.6733], ["O", 0.7915, 0.7812, 0.4803], ["Dy", 0.0569, 0.9736, 0.8089], ["O", 0.9195, 0.4419, 0.8038], ["O", 0.4118, 0.0035, 0.6404], ["In", 0.3205, 0.1472, 0.67], ["O", 0.3226, 0.7139, 0.8708], ["Dy", 0.7797, 0.1578, 0.6145], ["O", 0.9648, 0.6761, 0.9584], ["Dy", 0.7132, 0.5479, 0.5202], ["Dy", 0.9334, 0.2941, 0.5165], ["In", 0.0628, 0.1218, 0.5959], ["Dy", 0.7796, 0.043, 0.7383], ["In", 0.9575, 0.5015, 0.7416], ["O", 0.5859, 0.0857, 0.7107], ["O", 0.3581, 0.671, 0.6063], ["Dy", 0.8967, 0.4721, 0.6189], ["O", 0.6295, 0.976, 0.5157], ["In", 0.5196, 0.9125, 0.6968], ["O", 0.9689, 0.2726, 0.9469], ["Dy", 0.2499, 0.0232, 0.5167], ["In", 0.0273, 0.6896, 0.5516], ["In", 0.0713, 0.3186, 0.8127], ["In", 0.2556, 0.3274, 0.5207], ["Dy", 0.4967, 0.3156, 0.6017], ["O", 0.205, 0.5572, 0.6875], ["O", 0.8315, 0.9971, 0.8839], ["O", 0.5864, 0.8265, 0.6412], ["O", 0.5636, 0.4375, 0.4879], ["In", 0.0223, 0.6018, 0.8349], ["O", 0.1164, 0.6376, 0.4561], ["O", 0.6092, 0.1346, 0.4351], ["O", 0.1527, 0.9588, 0.5773], ["O", 0.3269, 0.2944, 0.4606], ["In", 0.3562, 0.525, 0.8357], ["O", 0.9512, 0.8069, 0.6964], ["Dy", 0.3728, 0.8515, 0.8085], ["O", 0.5907, 0.3638, 0.7646], ["O", 0.2726, 0.828, 0.4754], ["In", 0.8463, 0.7542, 0.751], ["O", 0.6026, 0.1561, 0.5772], ["O", 0.5365, 0.9027, 0.867], ["O", 0.8147, 0.2499, 0.7387], ["O", 0.4099, 0.6151, 0.483], ["O", 0.3494, 0.217, 0.7292], ["O", 0.3894, 0.8997, 0.551], ["O", 0.13, 0.1215, 0.9818], ["O", 0.6727, 0.3199, 0.6403], ["In", 0.8539, 0.1832, 0.8993], ["O", 0.9875, 0.989, 0.4807], ["Dy", 0.8837, 0.8065, 0.9045], ["O", 0.1507, 0.1254, 0.4456], ["In", 0.0902, 0.9363, 0.7042], ["O", 0.6382, 0.6152, 0.9824], ["O", 0.234, 0.9549, 0.8503], ["O", 0.8472, 0.0569, 0.6699], ["O", 0.0979, 0.4175, 0.494], ["O", 0.8355, 0.4252, 0.5545], ["Dy", 0.6952, 0.3947, 0.7035], ["Dy", 0.5018, 0.0053, 0.9327], ["Dy", 0.7637, 0.3049, 0.8057], ["O", 0.4306, 0.022, 0.4693], ["O", 0.0129, 0.6619, 0.7704], ["O", 0.7088, 0.3136, 0.8793], ["O", 0.4282, 0.0355, 0.7937], ["O", 0.5186, 0.5078, 0.89], ["O", 0.1879, 0.8611, 0.7642], ["O", 0.5414, 0.5333, 0.6881], ["Dy", 0.583, 0.6283, 0.6294], ["O", 0.1837, 0.5134, 0.956], ["O", 0.1658, 0.4755, 0.8368], ["In", 0.2413, 0.5168, 0.6246], ["O", 0.9249, 0.2075, 0.8389], ["In", 0.5077, 0.3116, 0.8914], ["O", 0.3218, 0.4408, 0.5676], ["In", 0.3227, 0.137, 0.8378], ["In", 0.4286, 0.5902, 0.5482], ["O", 0.7828, 0.6415, 0.6272], ["O", 0.3704, 0.3791, 0.9847], ["O", 0.7171, 0.7065, 0.8895]]}, "structure_after_r2scan": {"lattice_angstrom": [[10.88, 0.0, 0.0], [0.0, 10.88, 0.0], [0.0, 0.0, 31.538]], "sites_fractional": [["Si", 0.0294, 0.0331, 0.4345], ["Si", 0.2409, 0.2375, 0.4254], ["Si", 0.0484, 0.5017, 0.4558], ["Si", 0.2273, 0.7404, 0.4383], ["Si", 0.5043, 0.0341, 0.4248], ["Si", 0.7295, 0.2358, 0.4308], ["Si", 0.5117, 0.5341, 0.4504], ["Si", 0.7437, 0.7343, 0.4359], ["Si", 0.1163, 0.3879, 0.3917], ["Si", 0.3702, 0.1309, 0.3792], ["Si", 0.1212, 0.8768, 0.3921], ["Si", 0.3729, 0.6257, 0.3956], ["Si", 0.616, 0.3893, 0.3946], ["Si", 0.8802, 0.1313, 0.3906], ["Si", 0.6259, 0.8753, 0.391], ["Si", 0.8639, 0.6332, 0.385], ["Si", 0.0001, 0.2565, 0.3463], ["Si", 0.2445, 0.9929, 0.3441], ["Si", 0.0017, 0.7525, 0.3464], ["Si", 0.2522, 0.5033, 0.348], ["Si", 0.5079, 0.2607, 0.3448], ["Si", 0.754, 0.0017, 0.3471], ["Si", 0.4972, 0.7473, 0.3479], ["Si", 0.746, 0.4945, 0.3465], ["Si", 0.125, 0.125, 0.3018], ["Si", 0.375, 0.375, 0.3018], ["Si", 0.125, 0.625, 0.3018], ["Si", 0.375, 0.875, 0.3018], ["Si", 0.625, 0.125, 0.3018], ["Si", 0.875, 0.375, 0.3018], ["Si", 0.625, 0.625, 0.3018], ["Si", 0.875, 0.875, 0.3018], ["Si", 0.0, 0.0, 0.2587], ["Si", 0.25, 0.25, 0.2587], ["Si", 0.0, 0.5, 0.2587], ["Si", 0.25, 0.75, 0.2587], ["Si", 0.5, 0.0, 0.2587], ["Si", 0.75, 0.25, 0.2587], ["Si", 0.5, 0.5, 0.2587], ["Si", 0.75, 0.75, 0.2587], ["Si", 0.125, 0.375, 0.2156], ["Si", 0.375, 0.125, 0.2156], ["Si", 0.125, 0.875, 0.2156], ["Si", 0.375, 0.625, 0.2156], ["Si", 0.625, 0.375, 0.2156], ["Si", 0.875, 0.125, 0.2156], ["Si", 0.625, 0.875, 0.2156], ["Si", 0.875, 0.625, 0.2156], ["Si", 0.0, 0.25, 0.1725], ["Si", 0.25, 0.0, 0.1725], ["Si", 0.0, 0.75, 0.1725], ["Si", 0.25, 0.5, 0.1725], ["Si", 0.5, 0.25, 0.1725], ["Si", 0.75, 0.0, 0.1725], ["Si", 0.5, 0.75, 0.1725], ["Si", 0.75, 0.5, 0.1725], ["Si", 0.125, 0.125, 0.1294], ["Si", 0.375, 0.375, 0.1294], ["Si", 0.125, 0.625, 0.1294], ["Si", 0.375, 0.875, 0.1294], ["Si", 0.625, 0.125, 0.1294], ["Si", 0.875, 0.375, 0.1294], ["Si", 0.625, 0.625, 0.1294], ["Si", 0.875, 0.875, 0.1294], ["Si", 0.0041, 0.9962, 0.0845], ["Si", 0.2516, 0.2456, 0.0857], ["Si", 0.9999, 0.4987, 0.0856], ["Si", 0.254, 0.7479, 0.0836], ["Si", 0.5023, 0.9973, 0.0844], ["Si", 0.7532, 0.2465, 0.0843], ["Si", 0.4999, 0.5001, 0.0856], ["Si", 0.7542, 0.7465, 0.0882], ["Si", 0.1231, 0.3679, 0.0419], ["Si", 0.3785, 0.1248, 0.0407], ["Si", 0.1322, 0.8739, 0.0392], ["Si", 0.3801, 0.6237, 0.0383], ["Si", 0.6263, 0.3751, 0.0428], ["Si", 0.8794, 0.1191, 0.0394], ["Si", 0.6319, 0.8662, 0.0434], ["Si", 0.8896, 0.6403, 0.0445], ["Si", 0.0279, 0.2169, 0.995], ["Si", 0.2408, 0.0152, 0.9955], ["Si", 0.9996, 0.7836, 0.9872], ["Si", 0.265, 0.4753, 0.9998], ["Si", 0.4783, 0.2763, 0.9987], ["Si", 0.7693, 0.972, 0.9989], ["Si", 0.5401, 0.7212, 0.9962], ["Si", 0.7476, 0.5219, 0.0081], ["O", 0.5014, 0.1201, 0.8782], ["O", 0.595, 0.7059, 0.5458], ["O", 0.1525, 0.0895, 0.6642], ["O", 0.0809, 0.5168, 0.6012], ["O", 0.8975, 0.117, 0.5592], ["O", 0.7824, 0.9218, 0.5951], ["Dy", 0.0091, 0.2168, 0.7007], ["O", 0.5897, 0.4743, 0.5804], ["O", 0.7612, 0.5729, 0.7477], ["O", 0.5081, 0.7853, 0.9504], ["Dy", 0.7446, 0.5073, 0.9059], ["O", 0.0211, 0.0433, 0.7471], ["O", 0.9315, 0.419, 0.6898], ["O", 0.6276, 0.6438, 0.4518], ["O", 0.9381, 0.508, 0.8847], ["O", 0.8723, 0.8732, 0.9793], ["O", 0.9031, 0.5156, 0.4668], ["In", 0.2185, 0.8244, 0.9038], ["O", 0.818, 0.4546, 0.9678], ["Dy", 0.5637, 0.6086, 0.756], ["O", 0.3563, 0.5519, 0.7667], ["O", 0.4069, 0.3235, 0.8393], ["O", 0.766, 0.2486, 0.4816], ["O", 0.4548, 0.7767, 0.7383], ["In", 0.0092, 0.4814, 0.9459], ["O", 0.3531, 0.3254, 0.65], ["O", 0.7118, 0.1108, 0.7986], ["Dy", 0.344, 0.3969, 0.7218], ["O", 0.1842, 0.1403, 0.8131], ["In", 0.5404, 0.7026, 0.8882], ["O", 0.3955, 0.1781, 0.5409], ["Dy", 0.5782, 0.9324, 0.5877], ["O", 0.1474, 0.3323, 0.7404], ["O", 0.6941, 0.0246, 0.9589], ["In", 0.5496, 0.1657, 0.7613], ["In", 0.3017, 0.8466, 0.6135], ["O", 0.854, 0.8847, 0.7969], ["O", 0.7234, 0.8359, 0.7189], ["O", 0.0537, 0.7756, 0.8583], ["O", 0.3131, 0.9659, 0.9528], ["Dy", 0.8163, 0.8147, 0.654], ["O", 0.0774, 0.8564, 0.9457], ["In", 0.708, 0.9615, 0.8386], ["O", 0.522, 0.2201, 0.9533], ["O", 0.1323, 0.1897, 0.5396], ["O", 0.5171, 0.6592, 0.8206], ["In", 0.2677, 0.7025, 0.729], ["O", 0.972, 0.247, 0.6292], ["Dy", 0.8416, 0.9291, 0.527], ["Dy", 0.5749, 0.15, 0.5111], ["Dy", 0.4954, 0.8132, 0.4952], ["O", 0.2355, 0.8179, 0.6749], ["O", 0.7987, 0.7686, 0.482], ["Dy", 0.0877, 0.9576, 0.8099], ["O", 0.9589, 0.4293, 0.7941], ["O", 0.4281, 0.9859, 0.6434], ["In", 0.3368, 0.1331, 0.6713], ["O", 0.3399, 0.7034, 0.873], ["Dy", 0.7949, 0.1356, 0.6208], ["O", 0.9606, 0.6678, 0.955], ["Dy", 0.7294, 0.5501, 0.5159], ["Dy", 0.9409, 0.2778, 0.5179], ["In", 0.0734, 0.1103, 0.5975], ["Dy", 0.8093, 0.0242, 0.7396], ["In", 0.041, 0.4957, 0.7348], ["O", 0.6209, 0.0719, 0.7078], ["O", 0.3719, 0.6563, 0.6082], ["Dy", 0.8963, 0.4464, 0.6211], ["O", 0.6446, 0.9631, 0.519], ["In", 0.5419, 0.9015, 0.6987], ["O", 0.9797, 0.2699, 0.9477], ["Dy", 0.2658, 0.0157, 0.5189], ["In", 0.0418, 0.6202, 0.5463], ["In", 0.1058, 0.3084, 0.8119], ["In", 0.2633, 0.3201, 0.5232], ["Dy", 0.5182, 0.3053, 0.6056], ["O", 0.2151, 0.5421, 0.692], ["O", 0.8455, 0.9982, 0.8842], ["O", 0.6018, 0.8073, 0.6435], ["O", 0.5688, 0.4484, 0.4908], ["In", 0.0387, 0.5888, 0.8347], ["O", 0.1254, 0.6346, 0.4556], ["O", 0.6131, 0.1346, 0.4381], ["O", 0.1726, 0.9552, 0.5796], ["O", 0.3255, 0.2958, 0.4623], ["In", 0.3732, 0.5181, 0.8384], ["O", 0.9682, 0.7869, 0.6991], ["Dy", 0.3971, 0.8407, 0.8114], ["O", 0.6168, 0.3499, 0.7654], ["O", 0.2779, 0.8292, 0.4766], ["In", 0.8656, 0.7329, 0.7538], ["O", 0.6146, 0.1395, 0.5834], ["O", 0.5528, 0.888, 0.8667], ["O", 0.836, 0.2348, 0.737], ["O", 0.413, 0.6146, 0.4841], ["O", 0.3864, 0.2032, 0.7283], ["O", 0.4022, 0.89, 0.5532], ["O", 0.1364, 0.1194, 0.982], ["O", 0.7074, 0.3193, 0.6421], ["In", 0.8731, 0.1839, 0.8983], ["O", 0.9769, 0.9999, 0.4808], ["Dy", 0.9003, 0.8093, 0.9042], ["O", 0.1487, 0.1283, 0.4466], ["In", 0.0991, 0.925, 0.7028], ["O", 0.6437, 0.613, 0.9834], ["O", 0.262, 0.9436, 0.8533], ["O", 0.8829, 0.0298, 0.6717], ["O", 0.0993, 0.4264, 0.4989], ["O", 0.8619, 0.4326, 0.5516], ["Dy", 0.7287, 0.3963, 0.7079], ["Dy", 0.512, 0.0006, 0.9323], ["Dy", 0.7988, 0.2998, 0.8048], ["O", 0.4444, 0.013, 0.4724], ["O", 0.0446, 0.6551, 0.7702], ["O", 0.7302, 0.3105, 0.8777], ["O", 0.46, 0.0217, 0.7924], ["O", 0.5388, 0.5001, 0.8916], ["O", 0.2144, 0.8533, 0.7675], ["O", 0.5398, 0.5107, 0.6923], ["Dy", 0.5887, 0.6099, 0.6335], ["O", 0.1895, 0.5188, 0.9578], ["O", 0.186, 0.4689, 0.8384], ["In", 0.2535, 0.5045, 0.6269], ["O", 0.9527, 0.209, 0.8397], ["In", 0.5308, 0.3044, 0.8913], ["O", 0.3369, 0.4289, 0.5697], ["In", 0.3552, 0.1246, 0.8373], ["In", 0.4486, 0.5712, 0.5474], ["O", 0.7873, 0.6143, 0.6366], ["O", 0.3734, 0.3785, 0.9853], ["O", 0.7375, 0.7, 0.8893]]}, "definitions": "The barrier for holes is the channel's valence edge less the insulator's, and that for electrons is the insulator's conduction edge less the channel's. By our own rule, the glass's valence edge passes over one filled level for every 20 anions, which in oxides usually puts it 0.2 to 0.7 eV under the highest, and with nitrogen can put it further. Its conduction edge passes over up to as many empty levels that are spread over fewer than ten atoms.", "run_times": ["r²SCAN and HSE06 on the channel's crystal in our DFT code (8 atoms): 26 s on 16 vCPUs (Intel Xeon).", "melt, quench and vibrations of the glass with PET-MAD, 6 runs (105 atoms): 1,313 to 1,738 s each on 4 vCPUs (AMD EPYC, Intel Xeon).", "r²SCAN relaxation of the glass in our DFT code, 6 runs (105 atoms): 130 to 475 s each on 16 vCPUs (AMD EPYC, Intel Xeon).", "levels of the glass in our DFT code, once with HSE06 and twice with dielectric-dependent PBE0, 6 runs (105 atoms): 298 to 578 s each on 16 vCPUs (AMD EPYC, Intel Xeon).", "melt and quench of the insulator on the channel with PET-MAD, 10 runs (219 atoms): 497 to 1,605 s each on 16 vCPUs (AMD EPYC, Intel Xeon).", "r²SCAN relaxation of the stack in our DFT code, 10 runs (219 atoms): 129 to 416 s each on 16 vCPUs (AMD EPYC, Intel Xeon)."]}